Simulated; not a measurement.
{"formula": "Bi2MgSnO6", "space_group": "P2_1/c", "property": "band gap under pressure", "method": {"name": "r²SCAN, from cells of slightly less and more volume with the shape and atoms relaxed, at 0 K", "program": "dft", "known_error": "In our tests of r²SCAN on nine mostly stiff crystals without moments, the gap's dE/d ln V was on average 1.0 eV from the measured one and its dE/dP 7 meV per GPa, though a soft crystal's error per GPa can be many times that."}, "notes": ["The slopes leave out spin–orbit coupling, which can change them.", "The remaining notes are on the crystal's structure and ground state.", "With spin–orbit coupling a gap in r²SCAN is usually too narrow, so it needn't be nearer the real one than the gap without."], "caution": "Some of these results are doubtful; see the notes after them.", "structure": {"cell": {"a": 5.509, "b": 5.831, "c": 9.649, "beta": 124.54}, "sites": [["Bi", "4e", 0.2411, 0.0447, 0.7501], ["Mg", "2a", 0, 0, 0], ["Sn", "2d", 0.5, 0, 0.5], ["O", "4e", 0.1373, 0.1877, 0.4504], ["O", "4e", 0.2681, 0.6962, 0.4483], ["O", "4e", 0.3621, 0.0341, 0.2512]], "relaxed_in": "r²SCAN", "starting_structure": "a calculated one from the Alexandria database"}, "values": {"gap_slope_with_pressure_meV_per_GPa": 5.7, "gap_slope_with_log_volume_eV": -0.84, "least_direct_gap_slope_with_log_volume_eV": -2.03, "hydrostatic_bulk_modulus_GPa": 146}, "ground_state": {"method": "r²SCAN", "program": "dft", "energy_above_hull_meV_per_atom": 41, "band_gap_eV": 3.38, "band_gap_with_spin_orbit_eV": 2.85, "magnetic_order": "none"}, "notes_on_the_results": {"notes": ["With 2% less and more volume (steps of 0.02 in ln V), and the shape and atoms relaxed, the pressure changes by +3.06 and −2.77 GPa, which is a bulk modulus of 146 GPa. Each 1% of volume changes a by 0.32%, b by 0.36% and c by 0.32%, and the angles too.", "The r²SCAN gap changes by +16 meV when squeezed and by −17 meV when stretched, so dE/d ln V is −0.84 eV and dE/dP is 5.7 meV per GPa.", "The least direct gap changes by +41 meV when squeezed and by −41 meV when stretched, so its dE/d ln V is −2.03 eV and its dE/dP is 13.9 meV per GPa.", "A slope of under 1 eV in the volume is within the method's error, so even its sign is unsure.", "The remaining notes are on the crystal's structure and ground state.", "Without spin–orbit coupling, a wide gap in r²SCAN of an oxide of Bi is typically within about 10% of the measured edge of absorption."]}, "run_times": {"this_property": ["r²SCAN relaxation in a fixed cell, 9 runs (20 atoms, 150 k-points): from 17 s (2 steps) to 51 s (6 steps) on 16 vCPUs (Intel Xeon), summing to 4.5 min.", "r²SCAN single point with band energies, 3 runs (20 atoms, 36 k-points, bands at 59 k-points): 13 to 20 s each on 16 vCPUs (Intel Xeon), summing to 49 s.", "Together these used 86 vCPU-minutes."]}}